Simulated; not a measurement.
{"series": "A free film of non-polar orthorhombic (Pbcn) Hf0.5Zr0.5O2 with (100) faces, 6 layers of cations thick, at its crystal's own lattice, with n × (H2O taken up) on each face of the cell", "what_changes": "the number n", "about": "These values are gathered from the members' own records, and the series may have further members that aren't given here. A pair of members is compared in the methods that have both. The methods disagree on it if two put it in opposite orders, each by more than any stated margin, and it's otherwise too close to tell if one is within that margin. Signs are counted likewise. A percentage is null where the mean size is within the margin. Agreement between methods doesn't show that they're right.", "quantities": [{"quantity": "the mean surface energy of its two faces, against free H2O at 0 K, in J/m²", "methods_and_checks": ["Single points, in VASP unless another code is named, on r²SCAN+rVV10 structures that the learned potential PET-MAD searched, at 0 K with static nuclei. One-shot HSE06 is HSE06's energy and levels on r²SCAN+rVV10's orbitals, without self-consistency. r²SCAN+rVV10's adsorption energies of water, with no vibrations, against 10 heats measured on oxides' powders: 39% off on average (our mark is 25%), and 10 are too large in size; the changes between them are 59% off (mark 50%), and 26 of 33 go the right way. This missed our marks. r²SCAN+rVV10's adsorption energies of water and ammonia, with no vibrations, against 6 from thermal desorption off single faces of TiO2 and MgO: 24% off on average (our mark is 25%), and 5 are too large in size; the changes between them are 40% off (mark 50%), and 6 of 6 go the right way. This met our marks. r²SCAN+rVV10's surface energies with water, against 7 measured on powders: 62% off on average (our mark is 25%), and 0 are too large in size; the changes between them are 92% off (mark 50%), and 13 of 17 go the right way. This missed our marks. A search with twice the effort, from another seed, found a lower form, by over 0.02 J/m², in 3 of 34 films with an ending or moved ions that keep their phase. The largest gain was 0.09 J/m², or 8% of their mean surface energy. The records give the forms so found, but a film with no such start may have missed as much."], "members": [{"member": "n = 1", "note": "It was cut through a plane of cations, which left at least one face grooved or stepped, with its outer plane only partly filled. Its layers here are equal groups of cations in order of their heights as cut, and one may span two planes. It lies on another cut of the crystal than the one that breaks the fewest bonds, on which it ended higher or left its phase. Like films may lie on either cut, and a difference between them can be mainly due to that. The bare film that its change counts from lies on another cut of the crystal, so that change includes rearranging the film from one cut to the other. The bare film that its change counts from is only metastable, 0.41 J/m² over one that has left the phase, in r²SCAN+rVV10.", "r²SCAN+rVV10": 0.921, "r²SCAN": 0.752, "PBEsol": 0.632, "LDA": 0.679, "one-shot HSE06": 0.661, "HSE06": 0.656}, {"member": "n = 2", "note": "The bare film that its change counts from is only metastable, 0.41 J/m² over one that has left the phase, in r²SCAN+rVV10.", "r²SCAN+rVV10": -0.02, "r²SCAN": -0.068, "PBEsol": -0.11, "LDA": -0.366, "one-shot HSE06": 0.009, "HSE06": 0.003}], "agreement": {"margin": 0.02, "all methods": {"on_each_member's_sign": {"agree": 1, "disagree": 0, "too_close_to_tell": 1}, "on_each_pair's_order": {"agree": 1, "disagree": 0}}, "r²SCAN against r²SCAN+rVV10": {"on_each_member's_sign": {"agree": 1, "disagree": 0, "too_close_to_tell": 1}, "on_each_pair's_order": {"agree": 1, "disagree": 0}, "mean_difference": -0.109, "mean_absolute_difference_as_percent_of_the_mean_size": 23.1, "mean_absolute_difference_in_changes_between_members_as_percent_of_their_mean_size": 12.9}, "PBEsol against r²SCAN+rVV10": {"on_each_member's_sign": {"agree": 1, "disagree": 0, "too_close_to_tell": 1}, "on_each_pair's_order": {"agree": 1, "disagree": 0}, "mean_difference": -0.19, "mean_absolute_difference_as_percent_of_the_mean_size": 40.3, "mean_absolute_difference_in_changes_between_members_as_percent_of_their_mean_size": 21.1}, "LDA against r²SCAN+rVV10": {"on_each_member's_sign": {"agree": 1, "disagree": 0, "too_close_to_tell": 1}, "on_each_pair's_order": {"agree": 1, "disagree": 0}, "mean_difference": -0.294, "mean_absolute_difference_as_percent_of_the_mean_size": 62.5, "mean_absolute_difference_in_changes_between_members_as_percent_of_their_mean_size": 11.1}, "one-shot HSE06 against r²SCAN+rVV10": {"on_each_member's_sign": {"agree": 1, "disagree": 0, "too_close_to_tell": 1}, "on_each_pair's_order": {"agree": 1, "disagree": 0}, "mean_difference": -0.116, "mean_absolute_difference_as_percent_of_the_mean_size": 30.7, "mean_absolute_difference_in_changes_between_members_as_percent_of_their_mean_size": 30.7}, "HSE06 against r²SCAN+rVV10": {"on_each_member's_sign": {"agree": 1, "disagree": 0, "too_close_to_tell": 1}, "on_each_pair's_order": {"agree": 1, "disagree": 0}, "mean_difference": -0.121, "mean_absolute_difference_as_percent_of_the_mean_size": 30.6, "mean_absolute_difference_in_changes_between_members_as_percent_of_their_mean_size": 30.6}}}, {"quantity": "the film's energy over the compound's usual crystal, against free H2O at 0 K, in meV per cation", "methods_and_checks": ["Single points, in VASP unless another code is named, on r²SCAN+rVV10 structures that the learned potential PET-MAD searched, at 0 K with static nuclei. One-shot HSE06 is HSE06's energy and levels on r²SCAN+rVV10's orbitals, without self-consistency. r²SCAN+rVV10's adsorption energies of water, with no vibrations, against 10 heats measured on oxides' powders: 39% off on average (our mark is 25%), and 10 are too large in size; the changes between them are 59% off (mark 50%), and 26 of 33 go the right way. This missed our marks. r²SCAN+rVV10's adsorption energies of water and ammonia, with no vibrations, against 6 from thermal desorption off single faces of TiO2 and MgO: 24% off on average (our mark is 25%), and 5 are too large in size; the changes between them are 40% off (mark 50%), and 6 of 6 go the right way. This met our marks. r²SCAN+rVV10's surface energies with water, against 7 measured on powders: 62% off on average (our mark is 25%), and 0 are too large in size; the changes between them are 92% off (mark 50%), and 13 of 17 go the right way. This missed our marks. A search with twice the effort, from another seed, found a lower form, by over 0.02 J/m², in 3 of 34 films with an ending or moved ions that keep their phase. The largest gain was 0.09 J/m², or 8% of their mean surface energy. The records give the forms so found, but a film with no such start may have missed as much."], "members": [{"member": "n = 1", "note": "It was cut through a plane of cations, which left at least one face grooved or stepped, with its outer plane only partly filled. Its layers here are equal groups of cations in order of their heights as cut, and one may span two planes. It lies on another cut of the crystal than the one that breaks the fewest bonds, on which it ended higher or left its phase. Like films may lie on either cut, and a difference between them can be mainly due to that. The bare film that its change counts from lies on another cut of the crystal, so that change includes rearranging the film from one cut to the other. The bare film that its change counts from is only metastable, 0.41 J/m² over one that has left the phase, in r²SCAN+rVV10.", "r²SCAN+rVV10": 416.0, "r²SCAN": 339.4, "PBEsol": 341.3, "LDA": 403.8, "one-shot HSE06": 286.2, "HSE06": 286.6}, {"member": "n = 2", "note": "The bare film that its change counts from is only metastable, 0.41 J/m² over one that has left the phase, in r²SCAN+rVV10.", "r²SCAN+rVV10": 125.7, "r²SCAN": 86.4, "PBEsol": 112.3, "LDA": 81.5, "one-shot HSE06": 84.9, "HSE06": 85.0}], "agreement": {"margin": 3.0, "all methods": {"on_each_member's_sign": {"agree": 2, "disagree": 0}, "on_each_pair's_order": {"agree": 1, "disagree": 0}}, "r²SCAN against r²SCAN+rVV10": {"on_each_member's_sign": {"agree": 2, "disagree": 0}, "on_each_pair's_order": {"agree": 1, "disagree": 0}, "mean_difference": -58.0, "mean_absolute_difference_as_percent_of_the_mean_size": 21.4, "mean_absolute_difference_in_changes_between_members_as_percent_of_their_mean_size": 12.8}, "PBEsol against r²SCAN+rVV10": {"on_each_member's_sign": {"agree": 2, "disagree": 0}, "on_each_pair's_order": {"agree": 1, "disagree": 0}, "mean_difference": -44.0, "mean_absolute_difference_as_percent_of_the_mean_size": 16.3, "mean_absolute_difference_in_changes_between_members_as_percent_of_their_mean_size": 21.1}, "LDA against r²SCAN+rVV10": {"on_each_member's_sign": {"agree": 2, "disagree": 0}, "on_each_pair's_order": {"agree": 1, "disagree": 0}, "mean_difference": -28.2, "mean_absolute_difference_as_percent_of_the_mean_size": 10.4, "mean_absolute_difference_in_changes_between_members_as_percent_of_their_mean_size": 11.0}, "one-shot HSE06 against r²SCAN+rVV10": {"on_each_member's_sign": {"agree": 2, "disagree": 0}, "on_each_pair's_order": {"agree": 1, "disagree": 0}, "mean_difference": -85.3, "mean_absolute_difference_as_percent_of_the_mean_size": 31.5, "mean_absolute_difference_in_changes_between_members_as_percent_of_their_mean_size": 30.7}, "HSE06 against r²SCAN+rVV10": {"on_each_member's_sign": {"agree": 2, "disagree": 0}, "on_each_pair's_order": {"agree": 1, "disagree": 0}, "mean_difference": -85.0, "mean_absolute_difference_as_percent_of_the_mean_size": 31.4, "mean_absolute_difference_in_changes_between_members_as_percent_of_their_mean_size": 30.6}}}, {"quantity": "the film's gap, in eV", "methods_and_checks": ["Single points, in VASP unless another code is named, on r²SCAN+rVV10 structures that the learned potential PET-MAD searched, at 0 K with static nuclei. One-shot HSE06 is HSE06's energy and levels on r²SCAN+rVV10's orbitals, without self-consistency. The crystals' ionisation energies in HSE06, one-shot or self-consistent, against 9 from photoemission on oxides and GaN: 7% off on average (our mark is 10%), and 3 are too large in size; the changes between them are 71% off (mark 50%), and 24 of 27 go the right way. This missed our marks. A search with twice the effort, from another seed, found a lower form, by over 0.02 J/m², in 3 of 34 films with an ending or moved ions that keep their phase. The largest gain was 0.09 J/m², or 8% of their mean surface energy. The records give the forms so found, but a film with no such start may have missed as much. With hydrogen on the faces, the levels depend on which of several nearly tied arrangements is lowest. In 33 of our first 94 watered films with several forms, those within 0.1 eV of each other differed by over 0.5 eV in the vacuum's step, and by up to 1.9 eV, or 30% of an ionisation energy. One-shot gaps are wider than self-consistent ones by 10% in TiO2, 32% in CeO2, and within 5% of them in our other compounds that had both."], "members": [{"member": "n = 1", "note": "It was cut through a plane of cations, which left at least one face grooved or stepped, with its outer plane only partly filled. Its layers here are equal groups of cations in order of their heights as cut, and one may span two planes. It lies on another cut of the crystal than the one that breaks the fewest bonds, on which it ended higher or left its phase. Like films may lie on either cut, and a difference between them can be mainly due to that. The bare film that its change counts from lies on another cut of the crystal, so that change includes rearranging the film from one cut to the other. The bare film that its change counts from is only metastable, 0.41 J/m² over one that has left the phase, in r²SCAN+rVV10.", "r²SCAN+rVV10": 5.0, "one-shot HSE06": 6.25, "HSE06": 6.15}, {"member": "n = 2", "note": "The bare film that its change counts from is only metastable, 0.41 J/m² over one that has left the phase, in r²SCAN+rVV10.", "r²SCAN+rVV10": 5.28, "one-shot HSE06": 6.54, "HSE06": 6.43}], "agreement": {"margin": 0.05, "all methods": {"on_each_member's_sign": {"agree": 2, "disagree": 0}, "on_each_pair's_order": {"agree": 1, "disagree": 0}}, "one-shot HSE06 against r²SCAN+rVV10": {"on_each_member's_sign": {"agree": 2, "disagree": 0}, "on_each_pair's_order": {"agree": 1, "disagree": 0}, "mean_difference": 1.25, "mean_absolute_difference_as_percent_of_the_mean_size": 24.4, "mean_absolute_difference_in_changes_between_members_as_percent_of_their_mean_size": 3.6}, "HSE06 against r²SCAN+rVV10": {"on_each_member's_sign": {"agree": 2, "disagree": 0}, "on_each_pair's_order": {"agree": 1, "disagree": 0}, "mean_difference": 1.15, "mean_absolute_difference_as_percent_of_the_mean_size": 22.4, "mean_absolute_difference_in_changes_between_members_as_percent_of_their_mean_size": 0.0}}}, {"quantity": "the crystal's ionisation energy through the film's faces, as their mean, in eV", "methods_and_checks": ["Single points, in VASP unless another code is named, on r²SCAN+rVV10 structures that the learned potential PET-MAD searched, at 0 K with static nuclei. One-shot HSE06 is HSE06's energy and levels on r²SCAN+rVV10's orbitals, without self-consistency. The crystals' ionisation energies in HSE06, one-shot or self-consistent, against 9 from photoemission on oxides and GaN: 7% off on average (our mark is 10%), and 3 are too large in size; the changes between them are 71% off (mark 50%), and 24 of 27 go the right way. This missed our marks. A search with twice the effort, from another seed, found a lower form, by over 0.02 J/m², in 3 of 34 films with an ending or moved ions that keep their phase. The largest gain was 0.09 J/m², or 8% of their mean surface energy. The records give the forms so found, but a film with no such start may have missed as much. With hydrogen on the faces, the levels depend on which of several nearly tied arrangements is lowest. In 33 of our first 94 watered films with several forms, those within 0.1 eV of each other differed by over 0.5 eV in the vacuum's step, and by up to 1.9 eV, or 30% of an ionisation energy. One-shot gaps are wider than self-consistent ones by 10% in TiO2, 32% in CeO2, and within 5% of them in our other compounds that had both."], "members": [{"member": "n = 1", "note": "It was cut through a plane of cations, which left at least one face grooved or stepped, with its outer plane only partly filled. Its layers here are equal groups of cations in order of their heights as cut, and one may span two planes. It lies on another cut of the crystal than the one that breaks the fewest bonds, on which it ended higher or left its phase. Like films may lie on either cut, and a difference between them can be mainly due to that. The bare film that its change counts from lies on another cut of the crystal, so that change includes rearranging the film from one cut to the other. The bare film that its change counts from is only metastable, 0.41 J/m² over one that has left the phase, in r²SCAN+rVV10.", "r²SCAN+rVV10": 6.68, "one-shot HSE06": 7.43, "HSE06": 7.47}, {"member": "n = 2", "note": "The bare film that its change counts from is only metastable, 0.41 J/m² over one that has left the phase, in r²SCAN+rVV10.", "r²SCAN+rVV10": 7.5, "one-shot HSE06": 8.25, "HSE06": 8.29}], "agreement": {"margin": 0.05, "all methods": {"on_each_member's_sign": {"agree": 2, "disagree": 0}, "on_each_pair's_order": {"agree": 1, "disagree": 0}}, "one-shot HSE06 against r²SCAN+rVV10": {"on_each_member's_sign": {"agree": 2, "disagree": 0}, "on_each_pair's_order": {"agree": 1, "disagree": 0}, "mean_difference": 0.75, "mean_absolute_difference_as_percent_of_the_mean_size": 10.6, "mean_absolute_difference_in_changes_between_members_as_percent_of_their_mean_size": 0.0}, "HSE06 against r²SCAN+rVV10": {"on_each_member's_sign": {"agree": 2, "disagree": 0}, "on_each_pair's_order": {"agree": 1, "disagree": 0}, "mean_difference": 0.79, "mean_absolute_difference_as_percent_of_the_mean_size": 11.1, "mean_absolute_difference_in_changes_between_members_as_percent_of_their_mean_size": 0.0}}}, {"quantity": "the energy of the change from the bare film, against free H2O at 0 K, in eV for each (H2O taken up)", "methods_and_checks": ["Single points, in VASP unless another code is named, on r²SCAN+rVV10 structures that the learned potential PET-MAD searched, at 0 K with static nuclei. One-shot HSE06 is HSE06's energy and levels on r²SCAN+rVV10's orbitals, without self-consistency. r²SCAN+rVV10's adsorption energies of water, with no vibrations, against 10 heats measured on oxides' powders: 39% off on average (our mark is 25%), and 10 are too large in size; the changes between them are 59% off (mark 50%), and 26 of 33 go the right way. This missed our marks. r²SCAN+rVV10's adsorption energies of water and ammonia, with no vibrations, against 6 from thermal desorption off single faces of TiO2 and MgO: 24% off on average (our mark is 25%), and 5 are too large in size; the changes between them are 40% off (mark 50%), and 6 of 6 go the right way. This met our marks. r²SCAN+rVV10's surface energies with water, against 7 measured on powders: 62% off on average (our mark is 25%), and 0 are too large in size; the changes between them are 92% off (mark 50%), and 13 of 17 go the right way. This missed our marks. A search with twice the effort, from another seed, found a lower form, by over 0.02 J/m², in 3 of 34 films with an ending or moved ions that keep their phase. The largest gain was 0.09 J/m², or 8% of their mean surface energy. The records give the forms so found, but a film with no such start may have missed as much."], "members": [{"member": "n = 1", "note": "It was cut through a plane of cations, which left at least one face grooved or stepped, with its outer plane only partly filled. Its layers here are equal groups of cations in order of their heights as cut, and one may span two planes. It lies on another cut of the crystal than the one that breaks the fewest bonds, on which it ended higher or left its phase. Like films may lie on either cut, and a difference between them can be mainly due to that. The bare film that its change counts from lies on another cut of the crystal, so that change includes rearranging the film from one cut to the other. The bare film that its change counts from is only metastable, 0.41 J/m² over one that has left the phase, in r²SCAN+rVV10.", "r²SCAN+rVV10": -2.475, "r²SCAN": -2.375, "PBEsol": -2.27, "LDA": -2.555, "one-shot HSE06": -2.268, "HSE06": -2.266}, {"member": "n = 2", "note": "The bare film that its change counts from is only metastable, 0.41 J/m² over one that has left the phase, in r²SCAN+rVV10.", "r²SCAN+rVV10": -2.108, "r²SCAN": -1.947, "PBEsol": -1.822, "LDA": -2.244, "one-shot HSE06": -1.738, "HSE06": -1.738}], "agreement": {"margin": 0.03, "all methods": {"on_each_member's_sign": {"agree": 2, "disagree": 0}, "on_each_pair's_order": {"agree": 1, "disagree": 0}}, "r²SCAN against r²SCAN+rVV10": {"on_each_member's_sign": {"agree": 2, "disagree": 0}, "on_each_pair's_order": {"agree": 1, "disagree": 0}, "mean_difference": 0.131, "mean_absolute_difference_as_percent_of_the_mean_size": 5.7, "mean_absolute_difference_in_changes_between_members_as_percent_of_their_mean_size": 16.6}, "PBEsol against r²SCAN+rVV10": {"on_each_member's_sign": {"agree": 2, "disagree": 0}, "on_each_pair's_order": {"agree": 1, "disagree": 0}, "mean_difference": 0.246, "mean_absolute_difference_as_percent_of_the_mean_size": 10.7, "mean_absolute_difference_in_changes_between_members_as_percent_of_their_mean_size": 22.1}, "LDA against r²SCAN+rVV10": {"on_each_member's_sign": {"agree": 2, "disagree": 0}, "on_each_pair's_order": {"agree": 1, "disagree": 0}, "mean_difference": -0.108, "mean_absolute_difference_as_percent_of_the_mean_size": 4.7, "mean_absolute_difference_in_changes_between_members_as_percent_of_their_mean_size": 15.3}, "one-shot HSE06 against r²SCAN+rVV10": {"on_each_member's_sign": {"agree": 2, "disagree": 0}, "on_each_pair's_order": {"agree": 1, "disagree": 0}, "mean_difference": 0.289, "mean_absolute_difference_as_percent_of_the_mean_size": 12.6, "mean_absolute_difference_in_changes_between_members_as_percent_of_their_mean_size": 44.4}, "HSE06 against r²SCAN+rVV10": {"on_each_member's_sign": {"agree": 2, "disagree": 0}, "on_each_pair's_order": {"agree": 1, "disagree": 0}, "mean_difference": 0.29, "mean_absolute_difference_as_percent_of_the_mean_size": 12.6, "mean_absolute_difference_in_changes_between_members_as_percent_of_their_mean_size": 43.9}}}, {"quantity": "the mean surface stress, in N/m", "methods_and_checks": ["Single points, in VASP unless another code is named, on r²SCAN+rVV10 structures that the learned potential PET-MAD searched, at 0 K with static nuclei. One-shot HSE06 is HSE06's energy and levels on r²SCAN+rVV10's orbitals, without self-consistency. It hasn't been checked against measurements. A search with twice the effort, from another seed, found a lower form, by over 0.02 J/m², in 3 of 34 films with an ending or moved ions that keep their phase. The largest gain was 0.09 J/m², or 8% of their mean surface energy. The records give the forms so found, but a film with no such start may have missed as much."], "members": [{"member": "n = 1", "note": "It was cut through a plane of cations, which left at least one face grooved or stepped, with its outer plane only partly filled. Its layers here are equal groups of cations in order of their heights as cut, and one may span two planes. It lies on another cut of the crystal than the one that breaks the fewest bonds, on which it ended higher or left its phase. Like films may lie on either cut, and a difference between them can be mainly due to that. The bare film that its change counts from lies on another cut of the crystal, so that change includes rearranging the film from one cut to the other. The bare film that its change counts from is only metastable, 0.41 J/m² over one that has left the phase, in r²SCAN+rVV10.", "r²SCAN+rVV10": -0.32}, {"member": "n = 2", "note": "The bare film that its change counts from is only metastable, 0.41 J/m² over one that has left the phase, in r²SCAN+rVV10.", "r²SCAN+rVV10": -0.98}]}]}